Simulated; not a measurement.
{"formula": "CaCu4As2", "space_group": "R-3m", "property": "Seebeck coefficient against doping and temperature", "of": {"carriers": "electrons"}, "method": {"name": "Boltzmann equation at a constant relaxation time, on r²SCAN's bands with spin–orbit coupling", "program": "The DFT code and BoltzTraP2 26.3.1", "known_error": "In our tests on six undoped semimetals at 300 K, it had the wrong sign in four, and missed the measured coefficients by 9 to 177 μV/K. In later tests with the DFT code on ScAs and WSi₂, whose bands overlap by over 1 eV, it had the right signs, and missed their small coefficients by up to 7 μV/K. Our only test on a doped crystal whose bands overlap by over 0.1 eV in r²SCAN was Cu₃SbSe₄, which is really a semiconductor, and there it missed measured coefficients by up to 340 μV/K."}, "notes": ["Each mass is that of one parabolic band with as many electrons and the same conductivity or Seebeck coefficient. Those are of the electrons alone, and count the undoped crystal's own among them.", "The values without an axis are for grains of all orientations side by side.", "While one sign of carrier conducts, the coefficient depends on how the relaxation time changes with energy, and not on its length. The second set of values has scattering in proportion to the density of states, which in doped crystals missed measurements by more, nearly always falling short, and sometimes had the wrong sign. Among undoped semimetals it had the measured sign in CoSi, NbP, NbAs, TaAs and ScAs, but on r²SCAN's bands not in Fe₂VAl.", "Doping only moves the Fermi level in the static crystal's bands, which is crude at 10²¹ per cm³. Phonon drag and polarons are left out, and whether the crystal can be so doped or so heated isn't calculated.", "The remaining notes are on the crystal's structure and ground state.", "A real form can lie above another if it is made at high pressure or temperature. DFT can also misrank two forms, as r²SCAN puts rutile above anatase, and hcp Co above bcc."], "caution": "Some of these results are doubtful; see the notes after them.", "values": {"net_doping_per_cm3": [1e+18, 1e+19, 1e+20, 1e+21], "seebeck_coefficient_microvolt_per_K": {"300 K": [-10, -10, -10, -6], "600 K": [-18, -18, -18, -13], "900 K": [-22, -22, -21, -18]}, "seebeck_coefficient_with_scattering_by_density_of_states_microvolt_per_K": {"300 K": [-15, -15, -14, -9], "600 K": [-29, -29, -28, -19], "900 K": [-38, -38, -37, -29]}, "seebeck_coefficient_by_axis_microvolt_per_K": {"a": {"300 K": [-5, -5, -5, -2], "600 K": [-8, -8, -8, -4], "900 K": [-6, -6, -6, -5]}, "c": {"300 K": [-23, -22, -22, -15], "600 K": [-43, -43, -42, -31], "900 K": [-60, -59, -58, -45]}}, "conductivity_over_relaxation_time_1e18_per_ohm_m_s": {"300 K": [210, 210, 210, 230], "600 K": [210, 210, 210, 230], "900 K": [210, 210, 210, 230]}, "conductivity_over_relaxation_time_by_axis_1e18_per_ohm_m_s": {"a": {"300 K": [220, 220, 230, 230], "600 K": [220, 220, 220, 230], "900 K": [220, 220, 220, 230]}, "c": {"300 K": [180, 180, 180, 230], "600 K": [180, 180, 180, 220], "900 K": [180, 180, 180, 220]}}, "undoped_seebeck_coefficient_microvolt_per_K": {"300 K": -10, "600 K": -18, "900 K": -22}, "undoped_seebeck_coefficient_with_scattering_by_density_of_states_microvolt_per_K": {"300 K": -15, "600 K": -29, "900 K": -38}, "undoped_seebeck_coefficient_by_axis_microvolt_per_K": {"a": {"300 K": -5, "600 K": -8, "900 K": -6}, "c": {"300 K": -23, "600 K": -43, "900 K": -60}}, "undoped_conductivity_over_relaxation_time_1e18_per_ohm_m_s": {"300 K": 210, "600 K": 210, "900 K": 210}, "undoped_conductivity_over_relaxation_time_by_axis_1e18_per_ohm_m_s": {"a": {"300 K": 220, "600 K": 220, "900 K": 220}, "c": {"300 K": 180, "600 K": 180, "900 K": 180}}, "undoped_carriers_of_each_sign_per_cm3": {"300 K": 1.6e+21, "600 K": 1.6e+21, "900 K": 1.7e+21}, "fermi_level_above_the_conduction_band_bottom_eV": {"300 K": [0.32, 0.32, 0.33, 0.42], "600 K": [0.33, 0.33, 0.34, 0.42], "900 K": [0.33, 0.33, 0.34, 0.42]}, "conductivity_mass_in_electron_masses": {"300 K": [0.37, 0.37, 0.37, 0.41], "600 K": [0.38, 0.38, 0.38, 0.41], "900 K": [0.4, 0.4, 0.4, 0.42]}, "seebeck_mass_in_electron_masses": {"300 K": [1.1, 1.1, 1.1, 0.94], "600 K": [1.1, 1.1, 1.1, 0.96], "900 K": [1.1, 1.1, 1.1, 0.96]}, "highest_power_factor_over_relaxation_time_1e10_W_per_m_K2_s": {"300 K": 2.1, "600 K": 6.9, "900 K": 9.6}, "doping_at_that_power_factor_per_cm3": {"300 K": 1e+17, "600 K": 1e+17, "900 K": 1e+17}, "seebeck_coefficient_at_that_power_factor_microvolt_per_K": {"300 K": -10, "600 K": -18, "900 K": -22}, "overlap_of_these_bands_eV": 0.93}, "structure": {"cell": {"a": 4.119, "c": 22.651}, "sites": [["Ca", "3a", 0, 0, 0], ["Cu", "6c", 0, 0, 0.1449], ["Cu", "6c", 0, 0, 0.4386], ["As", "6c", 0, 0, 0.2523]], "relaxed_in": "r²SCAN", "starting_structure": "a calculated one from the Materials Project"}, "ground_state": {"method": "r²SCAN", "program": "dft", "energy_above_hull_meV_per_atom": 15, "magnetic_order": "none"}, "notes_on_the_results": {"notes": ["The undoped crystal's own electrons and holes change the coefficient by 10 μV/K or more up to 10²¹ per cm³ at 300 K, up to 10²¹ at 600 K and up to 10²¹ at 900 K, and the second set's often at heavier doping and lower temperature too. Those values hang on the overlap, and on giving electrons and holes the same relaxation time. r²SCAN can close a real gap. HSE06 gives these bands no gap.", "The bands have an overlap of 0.93 eV, against an overlap of 0.89 eV without spin–orbit coupling. A narrow gap or an overlap can change much with the method, and these results with it.", "Within 0.3 eV of their bottom, the conduction bands have minima at the zone-boundary point k = (0, 0.5, 1) (3 valleys). Here k is in the reciprocal axes of the conventional cell. Valleys with a barrier of under 15 meV between them count as one.", "BoltzTraP2 interpolated the bands from 805 k-points that symmetry leaves distinct, and misses further points in and around the overlap by about 3 meV.", "If the real crystal has a gap, even HSE06 may leave it too narrow or closed, since the structure was relaxed without one, which can move the bonds that set it.", "The undoped values hang on the overlap, and the coefficient above all on the assumption that electrons and holes have the same relaxation time.", "The highest power factor is sought among the dopings of 10¹⁷ to 10²¹ per cm³ that give the coefficient the carriers' own sign, and leave the Fermi level within 0.5 eV of the overlap. At 300, 600 and 900 K it is still rising at one of those limits. At 300, 600 and 900 K its coefficient is under 100 μV/K in size, so the carriers' own conduction of heat would leave a poor thermoelectric.", "The remaining notes are on the crystal's structure and ground state.", "The crystal lies 15 meV per atom above another structure of this formula, one built by analogy with a form of CaCu₄P₂, in space group P4_2/mnm."]}, "run_times": {"this_property": ["r²SCAN+SOC single point with band energies, 4 runs (7 atoms, 500 k-points): from 20 s (bands at 48 k-points) to 40 s (bands at 255 k-points) on 16 vCPUs (AMD EPYC), summing to 2.1 min.", "BoltzTraP2, band interpolation and Boltzmann transport (7 atoms, 8 bands, 805 irreducible k-points): 33 s on 4 vCPUs (Intel Xeon).", "BoltzTraP2, band interpolation and search for valleys (7 atoms, 8 bands, 805 irreducible k-points): 32 s on 4 vCPUs (Intel Xeon).", "Together these used 38 vCPU-minutes."]}}